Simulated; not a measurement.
{"formula": "Ba3Pd3Au2", "space_group": "Cmcm", "property": "optical response and colour of a metal", "method": {"name": "r²SCAN", "program": "dft", "known_error": "In our tests on 21 metals, its reflectance near 633 nm missed the measured one by 4 percentage points in the median, but by 19 to 28 in copper, TiN and AuAl₂, and in an earlier test by 38 in VN."}, "notes": ["The spectrum is that of independent particles, without local fields or spin–orbit coupling. The free electrons' damping isn't calculated, but taken as 0.1 eV. The transitions between bands are smeared by 0.1 eV, and their lifetimes, which would smooth peaks and dips, are left out.", "A reflectance is a flat surface's at normal incidence, and the colour is that of its mirror reflection in daylight. They and ε are means over polarisations. The film is free-standing and has that mean ε, and the sunlight is AM1.5G. The sphere is far smaller than the wavelength, and a value for a range is a mean over photon energy.", "r²SCAN puts the filled d bands of Au too high, so any transitions from them begin too low, in a true metal by some tenths of an eV.", "The lowest plasmon is taken as the first energy at which ε₁ rises through zero with an ε₂ under 2, or under 5 if that zero is sharp. The strongest peak of energy loss can lie far higher. Over 8 eV ε₁ often grazes zero, so the plasmon can be many eV wide, and another zero could have counted. Its energy hasn't been tested against measurement."], "structure": {"cell": {"a": 4.681, "b": 11.611, "c": 16.776}, "sites": [["Ba", "4c", 0, 0.0856, 0.25], ["Ba", "8f", 0, 0.3672, 0.0886], ["Pd", "4c", 0, 0.7984, 0.25], ["Pd", "8f", 0, 0.0799, 0.0557], ["Au", "8f", 0, 0.3386, 0.6156]], "relaxed_in": "r²SCAN", "starting_structure": "a calculated one from the Alexandria database"}, "values": {"unscreened_plasma_energy_of_free_electrons_eV": 2.28, "least_unscreened_plasma_energy_over_polarisations_eV": 1.75, "polarisation_of_plasmon_and_onset": "along a", "lowest_plasmon_eV": 20.7, "interband_onset_eV": null, "reflectance_percent": {"450 nm": 39, "550 nm": 40, "633 nm": 41, "650 nm": 42}, "permittivity_at_633_nm": {"ε1": 2.2, "ε2": 12}, "interband_ε2": {"0.5 eV": 33, "0.75 eV": 27, "1 eV": 20, "1.25 eV": 17, "1.5 eV": 13, "2 eV": 11, "3 eV": 9.7, "5 eV": 4.2}, "colour_CIELAB": {"L*": 70, "a*": -1, "b*": 1, "C*": 2}, "sunlight_absorbed_by_an_opaque_piece_percent": 54, "daylight_through_a_10_nm_film_percent": 37, "width_of_hyperbolic_range_eV": 0.0, "absorption_of_a_small_sphere_in_water_um2_per_um3": {"400 to 700 nm": 20, "700 to 1350 nm": 8.3}, "mean_interband_ε2_from_800_to_2500_nm": 21}, "ground_state": {"method": "r²SCAN", "program": "dft", "energy_above_hull_meV_per_atom": 68, "magnetic_order": "none"}, "notes_on_the_results": {"notes": ["The free electrons' plasma energy is 2.28 eV (2.9 along a, 1.7 along b and 2.0 along c). The plasmon is given for light polarised along a, where the crystal conducts best. That polarisation's ε₁ first rises through zero at 0.69 eV, but with an ε₂ of 24 that is too damped to count as a plasmon. The lowest zero that is sharp, or has little loss, is the plasmon at 20.70 eV. By axis, the lowest plasmons are: none under 8 eV (a zero at 0.69 eV is too damped) along a, 7.95 eV (a zero at 0.34 eV is too damped) along b and none under 8 eV (a zero at 0.23 eV is too damped) along c.", "For light polarised along a, the ε₂ of the transitions between bands is already over 1 at 0.3 eV, the lowest energy that is looked at, so no onset is given. A clear window, in which it stays under 1 just above the plasmon, is looked for only where the plasmon lies under 5 eV.", "At 633 nm, depending on the polarisation, it reflects 40% along a, 43% along b and 41% along c, a contrast of 4 points by the unrounded values.", "The absorption of a small sphere of it in water has no strong, clear peak between 0.5 and 5 eV, but rises to 92 μm² per μm³ by 5 eV. The sphere's plasmon needs ε₁ near −3.5 and a small ε₂.", "From 6.29 eV to 8 eV, the highest that is looked at, ε₁ is negative for one polarisation and positive for another, and that is the widest of several such stretches. But to count as hyperbolic it has to be larger in size than ε₂ in both, and no such range is 0.05 eV wide. Within that stretch it comes nearest at 7.42 eV, where ε is 0.31 + 2.5i along a, −0.19 + 2.4i along b and −0.35 + 2.7i along c."]}, "run_times": {"this_property": ["r²SCAN single point with independent-particle optics (16 atoms, 160 k-points, 40-point k-mesh for the optics, 308 bands, k·p interpolation between the k-points): 73 s on 16 vCPUs (Intel Xeon)."]}}